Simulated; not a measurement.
{"formula": "SrFeOS", "space_group": "P2_1/m", "property": "relaxed structure and formation energy", "method": {"name": "r²SCAN", "program": "dft", "known_error": "On compounds other than oxides and halides in our tests, it missed measured formation enthalpies by 0.06 eV per atom and volumes by 1.6% on average. Its competing phases and elements may have used any of our builds. Put on one zero, their energies agreed within 0.13 meV per atom in nine of ten, but about one magnetic run in fifty ended in another state."}, "notes": ["A learned potential took the relaxation's first steps, and DFT finished it. No distortion of lower symmetry was looked for, except any that an order of spins or orbitals brings, so the crystal may be unstable against one.", "The hull is built from a list of measured and predicted phases of these elements, in the same method. Most of those were relaxed by a learned potential and then loosely by DFT, which in a few left the potential's cell as it was.", "In our tests the cohesive energies of 22 transition metals missed by 0.4 eV per atom on average, and a compound carries its elements' errors in proportion.", "Our list of phases has no other structure of this formula, so none was compared.", "Its gap is called direct or indirect in the zone of the magnetic cell, which is twice as large as the crystal's primitive cell and folds its bands.", "r²SCAN can choose the wrong magnetic order, or give one to a crystal that really has none.", "r²SCAN puts the magnetic metals Cr, Fe and Co too low in energy beside many of their compounds, so this crystal's energy above the hull may be too high."], "caution": "Some of these results are doubtful; see the notes after them.", "values": {"formation_energy_eV_per_atom": -1.729, "energy_above_hull_meV_per_atom": 220, "cohesive_energy_eV_per_atom": 4.79, "band_gap_eV": 0.96, "gap_is_direct": false, "least_direct_gap_eV": 1.17, "density_g_per_cm3": 4.44, "volume_Å3_per_atom": 17.9, "magnetic_order": "antiferromagnetic", "kind_of_order_is_decided_in_this_method": false, "net_moment_μB_per_formula_unit": 0.0, "dimensions_of_bonding": 3, "is_polar": false, "nearest_neighbours_Å": {"Fe–O": 2.01, "Fe–S": 2.41, "Sr–O": 2.69}, "neighbours": {"Sr": "1 O at 2.69 Å and 5 S (2 at 2.90, 2 at 2.95 and 1 at 3.02 Å) [SrOS₅ octahedron, angles 77 to 111°; 1 more O at 3.49 Å]", "Fe": "4 O (1 at 2.01, 1 at 2.03 and 2 at 2.26 Å) and 1 S at 2.41 Å", "O": "4 Fe (1 at 2.01, 1 at 2.03 and 2 at 2.26 Å) and 1 Sr at 2.69 Å", "S": "1 Fe at 2.41 Å and 5 Sr (2 at 2.90, 2 at 2.95 and 1 at 3.02 Å)"}, "shortest_distances_of_other_pairs_Å": {"Fe–Fe": 2.95, "Sr–Fe": 3.23, "Sr–Sr": 3.75}, "lowest_mixture_of_other_formulas": [{"formula": "SrS", "space_group": "Fm-3m", "share_of_atoms": 0.5, "formation_energy_eV_per_atom": -2.464, "structure_is_from": "the Materials Project"}, {"formula": "Fe3O4", "space_group": "Fd-3m", "share_of_atoms": 0.438, "formation_energy_eV_per_atom": -1.639, "structure_is_from": "the Materials Project"}, {"formula": "Fe", "share_of_atoms": 0.062}], "energy_above_that_mixture_meV_per_atom": 220}, "structure": {"cell": {"a": 3.746, "b": 4.471, "c": 8.614, "beta": 96.86}, "sites": [["Sr", "2e", 0.1865, 0.25, 0.3108], ["Fe", "2e", 0.2647, 0.25, 0.9417], ["O", "2e", 0.7853, 0.25, 0.0307], ["S", "2e", 0.295, 0.25, 0.6641]], "relaxed_in": "r²SCAN", "before_relaxation": {"source": "a calculated one from the Open Quantum Materials Database", "space_group": "P4/nmm", "origin_choice": 2, "cell": {"a": 4.077, "c": 8.693}, "sites": [["Sr", "2c", 0.25, 0.25, 0.3083], ["Fe", "2c", 0.25, 0.25, 0.9278], ["O", "2a", 0.75, 0.25, 0], ["S", "2c", 0.25, 0.25, 0.6531]]}}, "notes_on_the_results": {"notes": ["The crystal's relaxation began in space group P4/nmm with 8 atoms in the primitive cell, and didn't keep that symmetry.", "Through its 1 O and 5 S, Sr shares edges with 8 Sr and 2 Fe, and corners with 4 Sr (Sr–S–Sr 171°) and 5 Fe. Through its 4 O and 1 S, Fe shares edges with 2 Sr and 4 Fe, and corners with 5 Sr and 4 Fe (Fe–O–Fe 136 to 164°).", "The formation energy is relative to fcc Sr (ferromagnetic in r²SCAN, unlike the real metal; the moments lower that metal by about 8 meV per Sr atom), ferromagnetic bcc Fe, O₂ molecules and orthorhombic S₈.", "The magnetic order is undecided, since the states that were compared may fill their orbitals differently.", "Against the structure on which the magnetic orders were first compared, the lowest one's relaxation strains the crystal by up to 12.2% and shifts atoms by up to 0.30 Å.", "Without a U, the gap in r²SCAN of a compound with moments on an open d shell can be several times too narrow."]}, "run_times": {"relaxation_and_ground_state": ["The learned potential PET-OMat, first guess at the structure, which DFT may not use (8 atoms): 12 s on 4 vCPUs (AMD EPYC).", "r²SCAN single point, 13 runs: from 7 s (8 atoms, 294 k-points, light settings) to 22 s (8 atoms, 576 k-points, spin-polarised) on 4 vCPUs (AMD EPYC), summing to 3.2 min.", "r²SCAN single point, 11 runs (spin-polarised): from 8 s (16 atoms, 196 k-points, light settings) to 73 s (32 atoms, 144 k-points) on 16 vCPUs (AMD EPYC), summing to 4.5 min.", "r²SCAN relaxation (8 atoms, 128 k-points, spin-polarised, 6 steps): 19 s on 4 vCPUs (AMD EPYC).", "r²SCAN relaxation, 7 runs (spin-polarised): from 10 s (8 atoms, 294 k-points, 4 steps) to 50 s (32 atoms, 80 k-points, 5 steps) on 16 vCPUs (AMD EPYC), summing to 2.6 min.", "r²SCAN single point, 2 runs (8 atoms, 294 k-points, spin-polarised, light settings): 32 to 36 s each on 4 vCPUs (AMD EPYC).", "r²SCAN single point, 6 runs (spin-polarised, light settings): from 9 s (16 atoms, 196 k-points) to 47 s (32 atoms, 96 k-points) on 16 vCPUs (AMD EPYC), summing to 1.9 min.", "r²SCAN single point with band energies, 3 runs (16 atoms, 140 k-points, spin-polarised): from 19 s (bands at 8 k-points) to 44 s (bands at 134 k-points) on 16 vCPUs (AMD EPYC), summing to 84 s.", "Together these used 3.1 vCPU-hours."]}}